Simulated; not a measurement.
{"formula": "PbWO4", "space_group": "I4_1/a", "property": "the thermal expansion, the Grüneisen parameter, and the volume and bulk modulus when warm", "method": {"name": "quasi-harmonic phonons, starting from the crystal as relaxed in r²SCAN", "program": "The DFT code; the learned potential PET-OMAD; the learned potential PET-MAD; the learned potential PET-OMat", "settings": {"functional": "r2SCAN", "axes": true}, "run_in": "r²SCAN", "by_quantity": ["bulk modulus: r²SCAN, Reuss's bound at 300 K", "Grüneisen parameter: r²SCAN, quasi-harmonic to first order, at 300 K", "heat capacity: r²SCAN, quasi-harmonic to first order, at constant pressure, with the electrons' part, if any, at 300 K", "linear thermal expansion: r²SCAN, quasi-harmonic to first order, at 300 K; a mean over directions"], "in_general": "Phonons at a few wavevectors are calculated with the crystal pulled and pushed, after relaxing it in the chosen functional. Grüneisen's relation gives the expansion, at the volume of 0 K. Further anharmonicity and magnetic disorder are left out. For 50 simple crystals at 300 K, PBEsol and r²SCAN were typically 5–10% off measurement, and one time in ten a quarter off (Adachi, 2009; Corruccini and Gniewek, 1961; others). The DFT code gives the forces and stresses. Our own scripts take the compliance and the phonons by finite differences, and sum over the modes. Learned potentials, on structures that they relaxed, usually guide the choice of wavevectors and swelling.", "caveats": ["Learned potentials only chose its wavevectors and screened its stability.", "Here the full approximation takes each frequency as a straight line in the strain. In our test on seven cubic crystals, a fifth to a third of its rise over the first-order value came from that simplification.", "This first-order formula was chosen here over the full quasi-harmonic one because it matched measured expansions better, and this crystal may have been among those compared."]}, "caution": "Some of these results are doubtful; see the notes after them.", "structure": {"origin_choice": 2, "cell": {"a": 5.482, "c": 12.029}, "sites": [["Pb", "4a", 0, 0.25, 0.125], ["W", "4b", 0, 0.25, 0.625], ["O", "16f", 0.1412, 0.0182, 0.7073]], "relaxed_in": "r²SCAN", "starting_structure": "a measured one from the Crystallography Open Database"}, "values": {"mean_linear_thermal_expansion_at_300_K_by_r²SCAN_in_10⁻⁶/K": 16.7, "mean_linear_thermal_expansion_from_300_to_1000_K_by_r²SCAN_in_10⁻⁶/K": null, "mean_Grüneisen_parameter_at_300_K_by_r²SCAN": 1.73, "thermal_pressure_coefficient_at_300_K_by_r²SCAN_in_MPa/K": 3.7, "Reuss_bulk_modulus_at_300_K_by_r²SCAN_in_GPa": "70.4 (and 75.5 at 0 K without vibrations)", "heat_capacity_at_constant_pressure_at_300_K_by_r²SCAN_in_J/(K·mol_of_atoms)": 20.1, "volume_at_300_K_with_vibrations_by_r²SCAN_in_Å³_per_atom": "15.32 (and 15.06 without them)", "mean_linear_thermal_expansion_at_300_K_in_the_full_quasi-harmonic_approximation_by_r²SCAN_in_10⁻⁶/K": null, "share_of_the_positive_part_of_the_expansion_at_300_K_that_modes_with_a_negative_Grüneisen_parameter_cancel_by_r²SCAN_in_%": 0, "thermal_expansion_along_a_at_300_K_by_r²SCAN_in_10⁻⁶/K": 11.7, "thermal_expansion_along_b_at_300_K_by_r²SCAN_in_10⁻⁶/K": 11.7, "thermal_expansion_along_c_at_300_K_by_r²SCAN_in_10⁻⁶/K": 26.7, "lowest_thermal_expansion_in_any_direction_at_300_K_by_r²SCAN_in_10⁻⁶/K": 11.7, "highest_thermal_expansion_in_any_direction_at_300_K_by_r²SCAN_in_10⁻⁶/K": 26.7}, "notes_on_the_results": {"notes": ["Thermal expansion, quasi-harmonic to first order, in the DFT code with r²SCAN. The phonons are frozen waves at 3 special wavevectors, in supercells of up to 24 atoms, with the crystal pulled and pushed by up to 0.8%. As a check, a set that samples the zone more coarsely (2 special wavevectors, in supercells of up to 24 atoms) gives a mean coefficient of 16.8 × 10⁻⁶/K and a mean Grüneisen parameter of 1.73. Along an axis the two sets differ by up to 0.7. Both sets were chosen by the learned potentials PET-OMAD and PET-MAD, which give 16.2 and 23.4 × 10⁻⁶/K for the mean coefficient, on structures that the potentials relaxed and DFT didn't.", "At 300 K the mean linear coefficient is 16.7 × 10⁻⁶/K: 11.7 across c and 26.7 along c. The mean coefficient is 13.6 at 100 K, 15.9 at 200 K, 17.1 at 400 K and 17.3 at 500 K. By 700 K its length along an axis has changed by over 1.7%, beyond which this first-order theory isn't trusted. At face value, and if the crystal stays solid, it gives 17.5 at 700 K, 17.6 at 1000 K, 17.7 at 1300 K and an average of 17.4 from 300 to 1000 K, which isn't counted as a result. The modes and the stiffness are kept as at 0 K, so a real crystal's coefficient usually rises further when hot.", "At 300 K the coefficient is the mean Grüneisen parameter, 1.73, times the heat capacity, 2.14 J/(K cm³), over three times the bulk modulus, 73.9 GPa by Reuss's bound, all at the volume that zero-point motion gives at 0 K. The first two multiply to the thermal pressure coefficient, by which the pressure rises at fixed volume: 3.70 MPa/K. The full quasi-harmonic approximation, which lets the crystal soften as it swells, gives 19.2 × 10⁻⁶/K, which differs by over 15%, and so isn't counted as a result. In our test on alkali halides it was, in PBEsol, 30 to 60% above measurement, and in r²SCAN 10 to 25%, while the first-order value was within 10% in both. Here the full approximation takes each frequency as a straight line in the strain. In our test on seven cubic crystals, a fifth to a third of its rise over the first-order value came from that simplification.", "The lowest third of the modes, at 71 cm⁻¹ on average and with 49% of their kinetic energy on Pb, have a Grüneisen parameter of 3.11, and add 12.7 × 10⁻⁶/K to the mean coefficient. For the middle third (240 cm⁻¹, 94% on O) those are 0.85 and 3.1, and for the highest (669 cm⁻¹, 92% on O) 0.48 and 0.9. In the coarser set of wavevectors the parameters differ from these by up to 0.02, and the frequencies by up to 1%. No mode at these wavevectors has a negative Grüneisen parameter.", "If the cell were held, the thermal pressure would grow by 3.56 across c and 3.87 along c, in MPa/K. The compliances that turn that into strain, at the volume of 0 K, are S₁₁ + S₁₂ = 8.11, S₁₃ = −4.44 and S₃₃ = 15.1 per TPa.", "Zero-point motion changes the static crystal's volume by +0.53%, and warming to 300 K by a further +1.20%, which makes 15.32 Å³ per atom. That takes the bulk modulus from the static crystal's 75.5 GPa to 70.4. The heat capacity at 300 K is 19.5 J/(K·mol of atoms) at constant volume, and 20.1 at constant pressure.", "The calculated modes' frequencies follow, in cm⁻¹ at the volume of 0 K, with each one's Grüneisen parameter under an even pressure in brackets. At the zone-boundary point q = (0, 0, 1), which stands for 25.0% of the zone: 2 × 35 (4.42), 2 × 47 (4.52), 2 × 75 (2.05), 2 × 79 (3.49), 2 × 88 (1.09), 2 × 92 (3.25), 2 × 141 (0.83), 2 × 163 (2.12), 2 × 171 (0.58), 2 × 274 (0.37), 2 × 321 (0.36), 2 × 341 (0.79), 2 × 363 (0.66), 2 × 384 (0.80), 2 × 756 (0.23), 2 × 772 (0.30), 2 × 832 (0.22), 2 × 917 (0.18). At q = (1/2, 0, 1/2), which stands for 50.0% of the zone: 40 (3.08), 49 (6.96), 53 (4.79), 59 (2.90), 64 (2.92), 67 (3.00), 73 (3.02), 83 (3.67), 89 (2.22), 93 (2.24), 94 (1.21), 101 (1.46), 151 (1.53), 162 (0.90), 171 (0.32), 177 (0.13), 188 (1.90), 227 (1.50), 254 (0.06), 296 (0.81), 297 (0.70), 309 (0.52), 320 (0.71), 347 (0.45), 354 (0.71), 366 (0.61), 367 (0.63), 372 (0.78), 757 (0.20), 762 (0.25), 764 (0.23), 778 (0.27), 801 (0.28), 867 (0.25), 916 (0.16), 919 (0.20). At q = (1/2, 1/2, 0), which stands for 25.0% of the zone: 2 × 42 (4.25), 2 × 58 (1.81), 2 × 64 (2.92), 2 × 70 (2.58), 2 × 87 (4.07), 2 × 97 (2.67), 2 × 155 (1.42), 2 × 167 (0.48), 2 × 189 (1.93), 2 × 274 (0.27), 2 × 314 (0.56), 2 × 347 (0.68), 2 × 358 (0.67), 2 × 369 (0.62), 2 × 764 (0.21), 2 × 772 (0.26), 2 × 821 (0.26), 2 × 916 (0.18). Here q is in the reciprocal axes of the conventional cell.", "In DFT the crystal is stable at the wavevectors that were calculated, near the volume that zero-point motion gives it, and hasn't been tested elsewhere. It is stable throughout the zone in the learned potentials PET-OMAD, PET-MAD and PET-OMat, on structures that the potentials relaxed and DFT didn't. Left out are defects, melting and other changes of phase, and any anharmonicity beyond the modes' shift with strain."], "on_the_method": {"caveats": ["The full quasi-harmonic approximation, which lets the crystal soften as it swells and here, as a simplification, takes each frequency as a straight line in the strain, gives 19.2 × 10⁻⁶/K, which differs by over 15%, and so isn't counted as a result. In our test on alkali halides it was, in PBEsol, 30 to 60% above measurement, and in r²SCAN 10 to 25%, while the first-order value was within 10% in both."]}}, "run_times": {"this_calculation": ["The learned potential PET-OMAD, relaxation, and quasi-harmonic phonons in supercells (12-atom unit cell): 96 s on 4 vCPUs (AMD EPYC).", "The learned potential PET-MAD, relaxation, and quasi-harmonic phonons in supercells (12-atom unit cell): 2.1 min on 4 vCPUs (AMD EPYC).", "The learned potential PET-OMat, relaxation, and quasi-harmonic phonons in supercells (12-atom unit cell): 91 s on 4 vCPUs (AMD EPYC).", "r²SCAN single point, 108 runs: from 10 s (12 atoms, 128 k-points) to 3.2 min (24 atoms, 32 k-points) on 4 vCPUs (Intel Xeon), summing to 2.7 h.", "r²SCAN single point, 36 runs (24 atoms, 36 k-points): 9 to 24 s each on 16 vCPUs, summing to 9.1 min.", "Together these used 13 vCPU-hours."]}}